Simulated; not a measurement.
{"formula": "HfGeO4", "space_group": "I4_1/a", "property": "the elastic constants, and the bulk, shear and Young's moduli", "method": {"name": "small strains, starting from the crystal as relaxed in BEEF-vdW", "program": "VASP 6.6.1", "run_in": "BEEF-vdW", "as_run": ["VASP strained the relaxed crystal, in BEEF-vdW."], "in_general": "The cell is strained slightly along each independent direction, its atoms are relaxed, and the elastic constants are read from the stresses, in the ground state's own method and magnetic order. The moduli are Hill's means for a dense polycrystal at 0 K. They say how a perfect crystal gives at first, and nothing of when it yields or breaks. Our DFT code, VASP or ABINIT gives the forces and stresses, and our own scripts fit the constants to them. Outside our DFT code they also relax the atoms, and they correct VASP's stress for its cutoff."}, "notes": ["VASP strained the relaxed crystal, in BEEF-vdW."], "structure": {"origin_choice": 2, "cell": {"a": 4.905, "c": 10.667}, "sites": [["Hf", "4a", 0, 0.25, 0.125], ["Ge", "4b", 0, 0.25, 0.625], ["O", "16f", 0.1736, 0.0196, 0.2937]], "relaxed_in": "BEEF-vdW", "starting_structure": "a measured one from the Crystallography Open Database"}, "values": {"bulk_modulus_in_GPa": 208, "shear_modulus_in_GPa": 92, "Young's_modulus_in_GPa": 241}, "notes_on_the_results": {"notes": ["Elastic constants in GPa (atoms relaxed under strains of about 1%, x along a and y in the plane of a and b): C₁₁ = 398, C₁₂ = 161, C₁₃ = 125, C₃₃ = 290, C₄₄ = 72.5, C₆₆ = 105, C₁₆ = 19.9.", "A polycrystal, by Hill's mean: bulk modulus 208 GPa, shear modulus 92.3 GPa, Young's modulus 241 GPa, Poisson's ratio 0.31."]}, "run_times": {"this_calculation": ["The learned potential PET-OMat, finite-difference Hessian to precondition DFT's relaxation, 5 runs (12 atoms): 7 to 9 s each on 4 vCPUs (AMD EPYC), summing to 41 s.", "VASP, BEEF-vdW relaxation in a fixed cell for the elastic constants, 5 runs (12 atoms, 144 k-points): from 1.7 min (2 steps) to 8.7 min (3 steps) on 16 vCPUs, summing to 35 min.", "Together these used 9.3 vCPU-hours."]}}